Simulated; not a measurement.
{"formula": "K3CePu2Se6", "space_group": "C2/m", "property": "refractive index and optical absorption", "method": {"name": "r²SCAN+rVV10 by independent particles, moved to HSE06's gap, without excitons, local fields, phonons or spin–orbit coupling", "program": "dft", "known_error": "We have no test on magnets, and in our tests on 54 other crystals with direct gaps over 1.2 eV, it missed the refractive index measured below the gap by 3% on average."}, "notes": ["Spin–orbit coupling, which is left out, splits a partly filled f shell, and may change the gap and this spectrum markedly.", "The onsets share the error of HSE06's gap. We have no test on such magnets, and in our tests on four magnetic dioxides of actinides HSE06 missed the measured gap by 0.3 eV on average.", "Coordinates of k are in the reciprocal axes of the conventional cell.", "The remaining notes are on the crystal's structure and ground state.", "r²SCAN leaves the 4f electron of trivalent Ce at the Fermi level, which can make an insulator a metal. A partly filled 4f shell has several states in r²SCAN, and a calculation can end in one that is up to 0.1 eV per atom above the lowest.", "A partly filled 5f shell has several states in r²SCAN, and a calculation can end in one that is up to 0.1 eV per atom above the lowest, with another gap and another ranking of the magnetic orders.", "r²SCAN puts the filled 5f levels of plutonium too high and the empty ones too low, so the real gap may be much wider than r²SCAN's.", "r²SCAN+rVV10 can choose the wrong magnetic order, or give one to a crystal that really has none."], "caution": "Some of these results are doubtful; see the notes after them.", "structure": {"cell": {"a": 7.454, "b": 13.026, "c": 7.92, "beta": 108.46}, "sites": [["K", "2a", 0, 0, 0], ["K", "4g", 0, 0.334, 0], ["Ce", "2d", 0, 0.5, 0.5], ["Pu", "4h", 0, 0.1668, 0.5], ["Se", "4i", 0.2323, 0, 0.7112], ["Se", "8j", 0.239, 0.3316, 0.7113]], "relaxed_in": "r²SCAN+rVV10", "starting_structure": "a calculated one from the Alexandria database"}, "values": {"refractive_index_at_long_wavelengths": 2.17, "electronic_permittivity": 4.71, "refractive_index_at_589_nm": 2.28, "refractive_index_at_589_nm_by_polarisation": {"nearly perpendicular to the ab plane": 2.11, "at 4° from a": 2.35, "along b": 2.39}, "birefringence_at_long_wavelengths": 0.194, "birefringence_at_589_nm": 0.284, "abbe_number": null, "onset_of_direct_absorption_at_1_per_μm_eV": 2.29, "onset_above_band_gap_eV": 0.28, "onset_of_direct_absorption_at_10_per_μm_eV": 3.61, "direct_absorption_at_589_nm_per_μm": 0, "efficiency_of_an_ideal_solar_cell_0.5_μm_thick_by_direct_absorption_percent": 8.2}, "ground_state": {"method": "r²SCAN+rVV10", "program": "dft", "energy_above_hull_meV_per_atom": 0, "magnetic_order": "ferromagnetic", "kind_of_order_is_decided_in_this_method": false}, "notes_on_the_results": {"notes": ["Every transition is moved up by 1.99 eV, which makes the least direct gap 2.29 eV, as in HSE06. The band gap in HSE06 is 2.01 eV, and without phonons nothing is absorbed between the two.", "The transition across r²SCAN+rVV10's least direct gap, at the zone-boundary point k = (0, 0, 0.5), is forbidden or nearly so: its Kane energy 2|p|²/m is under 0.01 eV. The first transition at that point whose mean Kane energy is 1 eV or more lies 2.38 eV higher.", "Some polarisation reaches 1 per μm at 2.29 eV, but from 2.46 to 2.89 eV none does, and only at 3.00 eV do they all. The first polarisation lies along b and the last perpendicular to the ab plane, 90° apart. In between, the strongest absorption falls back to 0.06 per μm, at 2.73 eV.", "Up to 9 eV, the mean ε₂, smoothed by 0.1 eV, has peaks of 3.0 at 4.6 eV, 5.7 at 6.0 eV and 5.7 at 6.7 eV.", "The mean index rises by 0.0638 from 656 to 486 nm, for an Abbe number of 20.1, which doesn't count, since the crystal absorbs at or near those wavelengths.", "Sunlight (AM1.5G) offers 14.3 mA/cm² above the band gap of 2.01 eV, of which a film 500 nm thick on a mirror, with no reflection at its front, absorbs 5.3 by direct transitions. With only the radiative loss of a perfect absorber with that gap, a film's efficiency would be 8.2%. That is as uncertain as the absorption near the edge.", "The shift exceeds the gap that it corrects, so the strength of the absorption near the edge is uncertain. Where that absorption is strong, the index is uncertain too, even at long wavelengths. In a magnet one shift for all transitions is crude, and those within an ion's own shell, which colour many such crystals, are missing. With Pu, spin–orbit coupling could lower the edge by anything from almost nothing to about 1.2 eV, and no value from this spectrum is corrected for that. If p, d or f levels of Pu form a band edge, spin–orbit coupling mixes them, which can brighten a weak or forbidden transition, though not one that parity forbids, and can shrink the spread between polarisations. r²SCAN+rVV10 misplaces the f levels of Ce and Pu, so the transitions from or to them are unreliable.", "A weaker band lies below the main absorption, and the onset at 1 per μm may be either's.", "The remaining notes are on the crystal's structure and ground state.", "The ground state's moments on plutonium are the spins alone, without the orbital moments that spin–orbit coupling brings. The real moments on plutonium, and their order, may be quite different, or they may vanish.", "The magnetic order is undecided, since the lowest states are too close to rank with confidence."]}, "run_times": {"this_property": ["HSE06 single point with band energies, 2 runs (12 atoms, 3×3×3 k-mesh, bands at 5 k-points, spin-polarised): 21 to 64 min each on 16 vCPUs.", "PBEsol+U single point, 2 runs (12 atoms, 8 k-points, spin-polarised): 39 s to 6.0 min each on 4 vCPUs (Intel Xeon).", "PBEsol+U search for the lowest filling of the orbitals (12 atoms, 8 k-points, spin-polarised, light settings): 18 min on 4 vCPUs (Intel Xeon).", "r²SCAN+rVV10 single point with independent-particle optics, 2 runs (12 atoms, 160 k-points, spin-polarised): 4.5 min (1 k-point for the optics, 53 empty bands) and 43 min (100 empty bands, k·p interpolation between the k-points) on 16 vCPUs (Intel Xeon).", "Together these used 37 vCPU-hours."]}}